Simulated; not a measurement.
{"series": "Selective deposition: a molecule's loss from a layer of each inhibitor on amorphous HfO₂ with 6.7 OH per nm², by H₂O [water]", "what_changes": "the inhibitor", "about": "These values are gathered from the members' own records, and the series may have further members that aren't given here. A pair of members is compared in the methods that have both. The methods disagree on it if two put it in opposite orders, each by more than any stated margin, and it's otherwise too close to tell if one is within that margin. Signs are counted likewise. A percentage is null where the mean size is within the margin. Agreement between methods doesn't show that they're right.", "quantities": [{"quantity": "the energy of the fastest reaction's top, from the reactants, in eV", "methods_and_checks": ["Each member is the first loss from one small, full layer, of a molecule from its better-held half (or of the nearest pairs, for a disulfide). A molecule's going back as it came is left out of the losses by heat. Which sorts were searched depends on what lies near those molecules, such as a proton of the face's, so a difference between members may be their packings' doing. A lower path, or another reaction altogether, may exist. Plane-wave PAW DFT on slabs in the DFT code. Learned potentials proposed the structures, r²SCAN+rVV10 converged them, and any other method is a single point on those. Energies have no zero-point terms. The fastest of the searched reactions is taken for each member, by transition-state theory at 250 °C and 10 Pa, so its sort can change along the series. No rate can exceed the gas's collisions with a site. A star marks what is bound to the surface, and an amorphous face is one small patch, whose sites may not be typical. A product can fall back until its by-product leaves, or until a further step uses it up, which is assumed to take a second. An H atom that splits off an arriving molecule on a metal is assumed not to return. This method's transition states missed our check against measurements: r²SCAN+rVV10 put 18 of 19, mostly of small molecules on silicon and metals, lower against the gas than experiments do, and was off by 0.38 eV on average (76% of their mean size, or 3.7 decades in a rate at 250 °C), and rev-vdW-DF2 by 0.30 eV (59%). A second check judged r²SCAN+rVV10's mean errors by pass marks that we fixed beforehand. Its measurements are mostly of small molecules, and its desorptions mostly of weakly bound ones, near 200 K. The 55 free-energy barriers to desorption from metals were 22% off, mostly too high, which passes, but is no better than guessing one value for all (rev-vdW-DF2 was 30% off, mostly too low, and misses). Without Au and Ag r²SCAN+rVV10's error is 32%, which would miss. The 31 on bare oxides and graphite were 18% off, which passes (rev-vdW-DF2 was 29% off, and misses). The 20 prefactors of desorption were 1.5 decades off, mostly too high, which only just passes, but is no better than guessing one value for all. The 16 free-energy barriers to a first reaction on metals were 26% off, mostly too low, which misses (rev-vdW-DF2 was 26% off, mostly too low, and misses). The 14 free-energy barriers to a layer's decomposition on metals were 51% off, mostly too high, which misses, and is no better than guessing one value for all (rev-vdW-DF2 was 50% off, and misses). The worst was four times too high, in a perfect layer that left its fragments no free site, and 3 more layers gave no value. The 10 chances that a precursor reacts at a collision were 4.2 decades off, too high in 8, which misses, and is no better than guessing one value for all (rev-vdW-DF2 was 4.0 decades off, too high in 8, and misses). About half of those references are our estimates from the dose that saturates a face, whereas the calculation is for its best site. The 12 chances that H₂ or CH₄ reacts at a collision with a metal were 1.6 decades off, too high in 12, which passes (rev-vdW-DF2 was 1.0 decades off, too high in 10, and passes). The 43 full layers' densities were 27% off, which misses. On metals the outcome was right for 42 of 43 molecules that react on heating, and 18 of 27 that leave whole, which misses. Another 5 of its slowest cases hadn't ended. No rate was checked for a precursor of Mo, Ru or Hf, on a native oxide, or for any precursor on a layer. These are calculated steps on ideal slabs, and no forecast of whether or where a film grows, even where the methods agree. A rule that we built on such steps called 22 of 50 published cases of selective deposition rightly (44%), where always saying “no selectivity” gets 25."], "members": [{"member": "AcOH [acetic acid]", "note": "C₂H₃O₂* + H₂O → AcOH + OH*. Another proposed path, which might be lower, came to nothing in DFT. Its top has no imaginary vibration among the atoms that were moved, so it's very flat, or needs more of the face to move. Where a top has no imaginary vibration, its softest one is taken as the reaction's. In r²SCAN+rVV10 its products lie 0.35 eV above that top, which can matter more to its rate. The layer is crowded, in that its weakest molecule gains 0.8 eV less than a lone one in r²SCAN+rVV10. Any one molecule's loss can relieve that, so a fast loss may only thin the layer. ", "r²SCAN+rVV10": 0.53, "rev-vdW-DF2": 0.6, "optB88-vdW": 0.54, "HSE06-D3(BJ)": 0.61, "ωB97M-V": 0.56}, {"member": "BuCCH [1-hexyne]", "note": "C₆H₉* + H₂O → BuCCH + OH*. The layer is crowded, in that its weakest molecule gains 0.5 eV less than a lone one in r²SCAN+rVV10. Any one molecule's loss can relieve that, so a fast loss may only thin the layer. ", "rev-vdW-DF2": -0.17, "HSE06-D3(BJ)": 0.02, "ωB97M-V": 0.1}, {"member": "BuNH₂ [butylamine]", "note": "C₄H₁₀N* + H₂O → BuNH₂ + OH*. Another proposed path, which might be lower, came to nothing in DFT. A stretch of its way has no located saddle, and a higher one may lie there. Its top has no imaginary vibration among the atoms that were moved, so it's very flat, or needs more of the face to move. Where a top has no imaginary vibration, its softest one is taken as the reaction's. ", "r²SCAN+rVV10": 0.1, "rev-vdW-DF2": 0.17, "optB88-vdW": 0.16, "HSE06-D3(BJ)": 0.21, "ωB97M-V": 0.26}, {"member": "BuSH [butanethiol]", "note": "C₄H₉S* + H₂O → BuSH + OH*. A stretch of its way has no located saddle, and a higher one may lie there. The layer is crowded, in that its weakest molecule gains 0.3 eV less than a lone one in r²SCAN+rVV10. Any one molecule's loss can relieve that, so a fast loss may only thin the layer. ", "r²SCAN+rVV10": 0.12, "rev-vdW-DF2": 0.21, "optB88-vdW": 0.2, "HSE06-D3(BJ)": 0.31, "ωB97M-V": 0.27}, {"member": "CF₃COOH [trifluoroacetic acid]", "note": "C₂F₃O₂* + H₂O → CF₃COOH + OH*. A stretch of its way has no located saddle, and a higher one may lie there. In r²SCAN+rVV10 its products lie 0.88 eV above that top, which can matter more to its rate. The layer is crowded, in that its weakest molecule gains 0.7 eV less than a lone one in r²SCAN+rVV10. Any one molecule's loss can relieve that, so a fast loss may only thin the layer. The energy of C₂F₃O₂* + H₂O → CF₃COOH + OH* with its by-product in the gas is that of the settled product, which is taken to form as that leaves. No barrier to its settling was searched for, so the rate is an upper limit. ", "r²SCAN+rVV10": 0.33, "rev-vdW-DF2": 0.46, "optB88-vdW": 0.37, "HSE06-D3(BJ)": 0.54, "ωB97M-V": 0.41}, {"member": "EtI [iodoethane]", "note": "C₂H₅* + H₂O → C₂H₆O + H*. ", "r²SCAN+rVV10": 1.03, "rev-vdW-DF2": 1.03, "optB88-vdW": 0.96, "HSE06-D3(BJ)": 1.31, "ωB97M-V": 1.28}, {"member": "EtOH [ethanol]", "note": "C₂H₅O* + H₂O → EtOH + OH*. In r²SCAN+rVV10 its products lie 0.55 eV above that top, which can matter more to its rate. ", "r²SCAN+rVV10": -0.39, "rev-vdW-DF2": -0.26, "optB88-vdW": -0.33, "HSE06-D3(BJ)": -0.23, "ωB97M-V": -0.32}, {"member": "EtSH [ethanethiol]", "note": "C₂H₅S* + H₂O → EtSH + OH*. Its saddle is very loose, or another motion's. ", "r²SCAN+rVV10": -0.04, "rev-vdW-DF2": 0.07, "optB88-vdW": 0.03, "HSE06-D3(BJ)": 0.08, "ωB97M-V": 0.08}, {"member": "HCOOH [formic acid]", "note": "CHO₂* + H₂O → HCOOH + OH*. A stretch of its way has no located saddle, and a higher one may lie there. Its top has no imaginary vibration among the atoms that were moved, so it's very flat, or needs more of the face to move. Where a top has no imaginary vibration, its softest one is taken as the reaction's. The layer is crowded, in that its weakest molecule gains 0.9 eV less than a lone one in r²SCAN+rVV10. Any one molecule's loss can relieve that, so a fast loss may only thin the layer. ", "r²SCAN+rVV10": 0.4, "rev-vdW-DF2": 0.58, "optB88-vdW": 0.55, "ωB97M-V": 0.5}, {"member": "Hacac [acetylacetone (enol)]", "note": "C₅H₇O₂* + H₂O → Hacac + OH*. Its top is the highest structure on the lowest way through all that DFT's search calculated, and may be no true saddle. Its top has no imaginary vibration among the atoms that were moved, so it's very flat, or needs more of the face to move. Where a top has no imaginary vibration, its softest one is taken as the reaction's. In r²SCAN+rVV10 its products lie 0.27 eV above that top, which can matter more to its rate. The layer is crowded, in that its weakest molecule gains 0.4 eV less than a lone one in r²SCAN+rVV10. Any one molecule's loss can relieve that, so a fast loss may only thin the layer. Some states of C₅H₇O₂* + H₂O → Hacac + OH* were found at another of the layer's molecules than its first path, so the atoms that are listed for those may be a bystander's.", "r²SCAN+rVV10": 0.44, "rev-vdW-DF2": 0.48, "optB88-vdW": 0.42, "HSE06-D3(BJ)": 0.53, "ωB97M-V": 0.47}, {"member": "HexSH [hexanethiol]", "note": "C₆H₁₃S* + H₂O → HexSH + OH*. The layer is crowded, in that its weakest molecule gains 0.8 eV less than a lone one in r²SCAN+rVV10. Any one molecule's loss can relieve that, so a fast loss may only thin the layer. ", "r²SCAN+rVV10": 0.32, "optB88-vdW": 0.31, "HSE06-D3(BJ)": 0.46, "ωB97M-V": 0.42}, {"member": "Hthd [2,2,6,6-tetramethyl-3,5-heptanedione (enol)]", "note": "C₁₁H₁₉O₂* + H₂O → Hthd + OH*. In r²SCAN+rVV10 its products lie 0.45 eV above that top, which can matter more to its rate. ", "r²SCAN+rVV10": 0.69, "rev-vdW-DF2": 0.81, "optB88-vdW": 0.75, "HSE06-D3(BJ)": 0.89, "ωB97M-V": 0.7}, {"member": "MeSO₃H [methanesulfonic acid]", "note": "CH₃O₃S* + H₂O → MeSO₃H + OH*. Its saddle is that of one stage of the reaction, and wasn't joined to the reactants and the product, so a higher one may lie on the way. The layer is crowded, in that its weakest molecule gains 0.9 eV less than a lone one in r²SCAN+rVV10. Any one molecule's loss can relieve that, so a fast loss may only thin the layer.", "r²SCAN+rVV10": 1.55, "rev-vdW-DF2": 1.6, "HSE06-D3(BJ)": 1.69, "ωB97M-V": 1.65}, {"member": "OctSH [1-octanethiol]", "note": "C₈H₁₇S* + H₂O → OctSH + OH*. In r²SCAN+rVV10 its products lie 0.51 eV above that top, which can matter more to its rate. The layer is crowded, in that its weakest molecule gains 0.5 eV less than a lone one in r²SCAN+rVV10. Any one molecule's loss can relieve that, so a fast loss may only thin the layer. ", "r²SCAN+rVV10": -0.28, "HSE06-D3(BJ)": -0.09, "ωB97M-V": -0.16}, {"member": "PhSH [benzenethiol]", "note": "C₆H₅S* + H₂O → PhSH + OH*. A stretch of its way has no located saddle, and a higher one may lie there. Its top has no imaginary vibration among the atoms that were moved, so it's very flat, or needs more of the face to move. Where a top has no imaginary vibration, its softest one is taken as the reaction's. The layer is crowded, in that its weakest molecule gains 0.7 eV less than a lone one in r²SCAN+rVV10. Any one molecule's loss can relieve that, so a fast loss may only thin the layer. ", "rev-vdW-DF2": 0.27, "optB88-vdW": 0.24, "HSE06-D3(BJ)": 0.3, "ωB97M-V": 0.24}, {"member": "Si(nBu)(OH)₃ [butyltrihydroxysilane]", "note": "C₄H₁₁O₃Si* + H₂O → Si(nBu)(OH)₃ + OH*. Another proposed path, which might be lower, came to nothing in DFT. A stretch of its way has no located saddle, and a higher one may lie there. In r²SCAN+rVV10 its products lie 1.10 eV above that top, which can matter more to its rate. The layer is crowded, in that its weakest molecule gains 1.0 eV less than a lone one in r²SCAN+rVV10. Any one molecule's loss can relieve that, so a fast loss may only thin the layer.", "rev-vdW-DF2": 0.23, "HSE06-D3(BJ)": 0.37, "ωB97M-V": 0.31}, {"member": "Si(nPr)(OMe)₃ [trimethoxy(propyl)silane]", "note": "C₅H₁₃O₃Si* + H₂O → C₅H₁₄O₃Si + OH*. In r²SCAN+rVV10 its products lie 0.77 eV above that top, which can matter more to its rate. The layer is crowded, in that its weakest molecule gains 0.5 eV less than a lone one in r²SCAN+rVV10. Any one molecule's loss can relieve that, so a fast loss may only thin the layer.", "rev-vdW-DF2": 0.24, "optB88-vdW": 0.2, "HSE06-D3(BJ)": 0.28, "ωB97M-V": 0.27}, {"member": "Si(nPr)Cl₃ [trichloro(propyl)silane]", "note": "C₃H₇Cl₂OSi* + H₂O → C₃H₈Cl₂OSi + OH*. In r²SCAN+rVV10 its products lie 0.70 eV above that top, which can matter more to its rate. The layer is crowded, in that its weakest molecule gains 0.5 eV less than a lone one in r²SCAN+rVV10. Any one molecule's loss can relieve that, so a fast loss may only thin the layer.", "r²SCAN+rVV10": 0.24, "rev-vdW-DF2": 0.29, "optB88-vdW": 0.26, "HSE06-D3(BJ)": 0.33, "ωB97M-V": 0.39}, {"member": "SiMe₂(NMe₂)₂ [bis(dimethylamino)dimethylsilane]", "note": "C₄H₁₂NOSi* + H₂O → C₄H₁₃NOSi + OH*. In r²SCAN+rVV10 its products lie 1.07 eV above that top, which can matter more to its rate. ", "r²SCAN+rVV10": -0.08, "rev-vdW-DF2": -0.01, "optB88-vdW": -0.1, "HSE06-D3(BJ)": 0.02, "ωB97M-V": -0.02}, {"member": "SiMe₂(nBu)(NMe₂) [butyl(dimethylamino)dimethylsilane]", "note": "C₆H₁₅OSi* + H₂O → C₆H₁₆OSi + OH*. In r²SCAN+rVV10 its products lie 1.06 eV above that top, which can matter more to its rate. The layer is crowded, in that its weakest molecule gains 0.5 eV less than a lone one in r²SCAN+rVV10. Any one molecule's loss can relieve that, so a fast loss may only thin the layer. ", "r²SCAN+rVV10": -0.37, "rev-vdW-DF2": -0.31, "optB88-vdW": -0.33, "HSE06-D3(BJ)": -0.27, "ωB97M-V": -0.25}, {"member": "SiMe₂(nOct)(NMe₂) [(dimethylamino)dimethyl(octyl)silane]", "note": "C₁₀H₂₃OSi* + H₂O → C₁₀H₂₄OSi + OH*. A stretch of its way has no located saddle, and a higher one may lie there. In r²SCAN+rVV10 its products lie 0.59 eV above that top, which can matter more to its rate. The layer is crowded, in that its weakest molecule gains 0.8 eV less than a lone one in r²SCAN+rVV10. Any one molecule's loss can relieve that, so a fast loss may only thin the layer. ", "rev-vdW-DF2": 0.48, "optB88-vdW": 0.44, "HSE06-D3(BJ)": 0.54, "ωB97M-V": 0.53}, {"member": "SiMe₃(NEt₂) [(diethylamino)trimethylsilane]", "note": "C₃H₉OSi* + H₂O → C₃H₁₀OSi + OH*. In r²SCAN+rVV10 its products lie 0.43 eV above that top, which can matter more to its rate. The layer is crowded, in that its weakest molecule gains 0.3 eV less than a lone one in r²SCAN+rVV10. Any one molecule's loss can relieve that, so a fast loss may only thin the layer.", "r²SCAN+rVV10": 0.0, "rev-vdW-DF2": 0.12, "optB88-vdW": 0.05, "HSE06-D3(BJ)": 0.14, "ωB97M-V": 0.05}, {"member": "SiMe₃(NHSiMe₃) [hexamethyldisilazane]", "note": "C₃H₉OSi* + H₂O → C₃H₁₀OSi + OH*. In r²SCAN+rVV10 its products lie 0.40 eV above that top, which can matter more to its rate. ", "r²SCAN+rVV10": 0.07, "rev-vdW-DF2": 0.14, "optB88-vdW": 0.12, "HSE06-D3(BJ)": 0.2}, {"member": "SiMe₃(NMe₂) [(dimethylamino)trimethylsilane]", "note": "C₃H₉OSi* + H₂O → C₃H₁₀OSi + OH*. In r²SCAN+rVV10 its products lie 0.40 eV above that top, which can matter more to its rate. ", "r²SCAN+rVV10": 0.07, "rev-vdW-DF2": 0.14, "optB88-vdW": 0.12, "HSE06-D3(BJ)": 0.21}, {"member": "SiMe₃(OMe) [methoxytrimethylsilane]", "note": "C₃H₉OSi* + H₂O → C₃H₁₀OSi + OH*. In r²SCAN+rVV10 its products lie 0.40 eV above that top, which can matter more to its rate. ", "r²SCAN+rVV10": 0.07, "rev-vdW-DF2": 0.14, "optB88-vdW": 0.12, "HSE06-D3(BJ)": 0.2}, {"member": "SiMe₃Cl [chlorotrimethylsilane]", "note": "C₃H₉OSi* + H₂O → C₃H₁₀OSi + OH*. In r²SCAN+rVV10 its products lie 0.40 eV above that top, which can matter more to its rate. ", "r²SCAN+rVV10": 0.07, "rev-vdW-DF2": 0.14, "optB88-vdW": 0.12, "HSE06-D3(BJ)": 0.2}, {"member": "SiPh(OMe)₃ [trimethoxy(phenyl)silane]", "note": "C₈H₁₁O₃Si* + H₂O → C₈H₁₂O₃Si + OH*. A stretch of its way has no located saddle, and a higher one may lie there. Its top has no imaginary vibration among the atoms that were moved, so it's very flat, or needs more of the face to move. Where a top has no imaginary vibration, its softest one is taken as the reaction's. In r²SCAN+rVV10 its products lie 0.80 eV above that top, which can matter more to its rate. The layer is crowded, in that its weakest molecule gains 0.6 eV less than a lone one in r²SCAN+rVV10. Any one molecule's loss can relieve that, so a fast loss may only thin the layer. ", "r²SCAN+rVV10": 0.28, "rev-vdW-DF2": 0.44, "optB88-vdW": 0.4, "HSE06-D3(BJ)": 0.5, "ωB97M-V": 0.42}, {"member": "aniline", "note": "C₆H₆N* + H₂O → aniline + OH*. A stretch of its way has no located saddle, and a higher one may lie there. One of its bonds parts where no saddle was located, so its saddle is that of another stage. The layer is crowded, in that its weakest molecule gains 0.5 eV less than a lone one in r²SCAN+rVV10. Any one molecule's loss can relieve that, so a fast loss may only thin the layer. ", "rev-vdW-DF2": -0.27, "optB88-vdW": -0.34, "ωB97M-V": -0.27}, {"member": "benzotriazole", "note": "C₆H₄N₃* + H₂O → benzotriazole + OH*. In r²SCAN+rVV10 its products lie 1.00 eV above that top, which can matter more to its rate. The layer is crowded, in that its weakest molecule gains 0.4 eV less than a lone one in r²SCAN+rVV10. Any one molecule's loss can relieve that, so a fast loss may only thin the layer. ", "r²SCAN+rVV10": -0.79, "rev-vdW-DF2": -0.72, "optB88-vdW": -0.73, "HSE06-D3(BJ)": -0.7, "ωB97M-V": -0.63}, {"member": "hexyne [3-hexyne]", "note": "C₆H₁₁O* + H₂O → C₆H₁₂O + OH*. In r²SCAN+rVV10 its products lie 0.62 eV above that top, which can matter more to its rate. The C₆H₁₂O that leaves is the enol. The ketone wasn't searched, and may leave sooner. ", "rev-vdW-DF2": -0.09, "optB88-vdW": -0.1, "HSE06-D3(BJ)": 0.02, "ωB97M-V": -0.06}, {"member": "iPrOH [isopropanol]", "note": "C₃H₇O* + H₂O → iPrOH + OH*. Its top has no imaginary vibration among the atoms that were moved, so it's very flat, or needs more of the face to move. Where a top has no imaginary vibration, its softest one is taken as the reaction's. The layer is crowded, in that its weakest molecule gains 0.6 eV less than a lone one in r²SCAN+rVV10. Any one molecule's loss can relieve that, so a fast loss may only thin the layer. ", "r²SCAN+rVV10": -0.04, "rev-vdW-DF2": 0.1, "optB88-vdW": 0.02, "HSE06-D3(BJ)": 0.11, "ωB97M-V": -0.02}, {"member": "pyrrole", "note": "C₄H₄N* + H₂O → pyrrole + OH*. A stretch of its way has no located saddle, and a higher one may lie there. The layer is crowded, in that its weakest molecule gains 0.3 eV less than a lone one in r²SCAN+rVV10. Any one molecule's loss can relieve that, so a fast loss may only thin the layer. ", "r²SCAN+rVV10": -0.39, "rev-vdW-DF2": -0.29, "optB88-vdW": -0.32, "HSE06-D3(BJ)": -0.39, "ωB97M-V": -0.25}, {"member": "tBuCOOH [pivalic acid]", "note": "C₅H₉O₂* + H₂O → tBuCOOH + OH*. A stretch of its way has no located saddle, and a higher one may lie there. In r²SCAN+rVV10 its products lie 0.70 eV above that top, which can matter more to its rate. The face has rearranged under the bound molecule, in that 1 of its Hf–O bonds parted. The binding includes that, and no barrier to it was searched for. ", "r²SCAN+rVV10": 0.16, "rev-vdW-DF2": 0.21, "HSE06-D3(BJ)": 0.26, "ωB97M-V": 0.43}]}, {"quantity": "the fastest reaction's barrier from the bound molecule, in eV", "methods_and_checks": ["Each member is the first loss from one small, full layer, of a molecule from its better-held half (or of the nearest pairs, for a disulfide). A molecule's going back as it came is left out of the losses by heat. Which sorts were searched depends on what lies near those molecules, such as a proton of the face's, so a difference between members may be their packings' doing. A lower path, or another reaction altogether, may exist. Plane-wave PAW DFT on slabs in the DFT code. Learned potentials proposed the structures, r²SCAN+rVV10 converged them, and any other method is a single point on those. Energies have no zero-point terms. The fastest of the searched reactions is taken for each member, by transition-state theory at 250 °C and 10 Pa, so its sort can change along the series. No rate can exceed the gas's collisions with a site. A star marks what is bound to the surface, and an amorphous face is one small patch, whose sites may not be typical. A product can fall back until its by-product leaves, or until a further step uses it up, which is assumed to take a second. An H atom that splits off an arriving molecule on a metal is assumed not to return. This method's transition states missed our check against measurements: r²SCAN+rVV10 put 18 of 19, mostly of small molecules on silicon and metals, lower against the gas than experiments do, and was off by 0.38 eV on average (76% of their mean size, or 3.7 decades in a rate at 250 °C), and rev-vdW-DF2 by 0.30 eV (59%). A second check judged r²SCAN+rVV10's mean errors by pass marks that we fixed beforehand. Its measurements are mostly of small molecules, and its desorptions mostly of weakly bound ones, near 200 K. The 55 free-energy barriers to desorption from metals were 22% off, mostly too high, which passes, but is no better than guessing one value for all (rev-vdW-DF2 was 30% off, mostly too low, and misses). Without Au and Ag r²SCAN+rVV10's error is 32%, which would miss. The 31 on bare oxides and graphite were 18% off, which passes (rev-vdW-DF2 was 29% off, and misses). The 20 prefactors of desorption were 1.5 decades off, mostly too high, which only just passes, but is no better than guessing one value for all. The 16 free-energy barriers to a first reaction on metals were 26% off, mostly too low, which misses (rev-vdW-DF2 was 26% off, mostly too low, and misses). The 14 free-energy barriers to a layer's decomposition on metals were 51% off, mostly too high, which misses, and is no better than guessing one value for all (rev-vdW-DF2 was 50% off, and misses). The worst was four times too high, in a perfect layer that left its fragments no free site, and 3 more layers gave no value. The 10 chances that a precursor reacts at a collision were 4.2 decades off, too high in 8, which misses, and is no better than guessing one value for all (rev-vdW-DF2 was 4.0 decades off, too high in 8, and misses). About half of those references are our estimates from the dose that saturates a face, whereas the calculation is for its best site. The 12 chances that H₂ or CH₄ reacts at a collision with a metal were 1.6 decades off, too high in 12, which passes (rev-vdW-DF2 was 1.0 decades off, too high in 10, and passes). The 43 full layers' densities were 27% off, which misses. On metals the outcome was right for 42 of 43 molecules that react on heating, and 18 of 27 that leave whole, which misses. Another 5 of its slowest cases hadn't ended. No rate was checked for a precursor of Mo, Ru or Hf, on a native oxide, or for any precursor on a layer. These are calculated steps on ideal slabs, and no forecast of whether or where a film grows, even where the methods agree. A rule that we built on such steps called 22 of 50 published cases of selective deposition rightly (44%), where always saying “no selectivity” gets 25."], "members": [{"member": "AcOH [acetic acid]", "note": "C₂H₃O₂* + H₂O → AcOH + OH*. Another proposed path, which might be lower, came to nothing in DFT. Its top has no imaginary vibration among the atoms that were moved, so it's very flat, or needs more of the face to move. Where a top has no imaginary vibration, its softest one is taken as the reaction's. In r²SCAN+rVV10 its products lie 0.35 eV above that top, which can matter more to its rate. The layer is crowded, in that its weakest molecule gains 0.8 eV less than a lone one in r²SCAN+rVV10. Any one molecule's loss can relieve that, so a fast loss may only thin the layer. ", "rev-vdW-DF2": 1.16, "optB88-vdW": 1.15, "HSE06-D3(BJ)": 1.2, "ωB97M-V": 1.16}, {"member": "BuCCH [1-hexyne]", "note": "C₆H₉* + H₂O → BuCCH + OH*. The layer is crowded, in that its weakest molecule gains 0.5 eV less than a lone one in r²SCAN+rVV10. Any one molecule's loss can relieve that, so a fast loss may only thin the layer. ", "r²SCAN+rVV10": 0.7, "rev-vdW-DF2": 0.65, "optB88-vdW": 0.75, "HSE06-D3(BJ)": 0.84, "ωB97M-V": 1.02}, {"member": "BuNH₂ [butylamine]", "note": "C₄H₁₀N* + H₂O → BuNH₂ + OH*. Another proposed path, which might be lower, came to nothing in DFT. A stretch of its way has no located saddle, and a higher one may lie there. Its top has no imaginary vibration among the atoms that were moved, so it's very flat, or needs more of the face to move. Where a top has no imaginary vibration, its softest one is taken as the reaction's. ", "r²SCAN+rVV10": 0.97, "rev-vdW-DF2": 0.92, "optB88-vdW": 0.96, "HSE06-D3(BJ)": 1.0, "ωB97M-V": 0.99}, {"member": "BuSH [butanethiol]", "note": "C₄H₉S* + H₂O → BuSH + OH*. A stretch of its way has no located saddle, and a higher one may lie there. The layer is crowded, in that its weakest molecule gains 0.3 eV less than a lone one in r²SCAN+rVV10. Any one molecule's loss can relieve that, so a fast loss may only thin the layer. ", "rev-vdW-DF2": 0.77, "optB88-vdW": 0.82, "HSE06-D3(BJ)": 0.87, "ωB97M-V": 0.98}, {"member": "CF₃COOH [trifluoroacetic acid]", "note": "C₂F₃O₂* + H₂O → CF₃COOH + OH*. A stretch of its way has no located saddle, and a higher one may lie there. In r²SCAN+rVV10 its products lie 0.88 eV above that top, which can matter more to its rate. The layer is crowded, in that its weakest molecule gains 0.7 eV less than a lone one in r²SCAN+rVV10. Any one molecule's loss can relieve that, so a fast loss may only thin the layer. The energy of C₂F₃O₂* + H₂O → CF₃COOH + OH* with its by-product in the gas is that of the settled product, which is taken to form as that leaves. No barrier to its settling was searched for, so the rate is an upper limit. ", "r²SCAN+rVV10": 1.6, "rev-vdW-DF2": 1.55, "optB88-vdW": 1.56, "ωB97M-V": 1.69}, {"member": "EtI [iodoethane]", "note": "C₂H₅* + H₂O → C₂H₆O + H*. ", "r²SCAN+rVV10": 1.9, "rev-vdW-DF2": 1.7, "HSE06-D3(BJ)": 2.02, "ωB97M-V": 2.08}, {"member": "EtOH [ethanol]", "note": "C₂H₅O* + H₂O → EtOH + OH*. In r²SCAN+rVV10 its products lie 0.55 eV above that top, which can matter more to its rate. ", "r²SCAN+rVV10": 0.74, "rev-vdW-DF2": 0.7, "optB88-vdW": 0.73, "HSE06-D3(BJ)": 0.75, "ωB97M-V": 0.82}, {"member": "EtSH [ethanethiol]", "note": "C₂H₅S* + H₂O → EtSH + OH*. Its saddle is very loose, or another motion's. ", "r²SCAN+rVV10": 0.69, "rev-vdW-DF2": 0.64, "optB88-vdW": 0.66, "HSE06-D3(BJ)": 0.69, "ωB97M-V": 0.81}, {"member": "HCOOH [formic acid]", "note": "CHO₂* + H₂O → HCOOH + OH*. A stretch of its way has no located saddle, and a higher one may lie there. Its top has no imaginary vibration among the atoms that were moved, so it's very flat, or needs more of the face to move. Where a top has no imaginary vibration, its softest one is taken as the reaction's. The layer is crowded, in that its weakest molecule gains 0.9 eV less than a lone one in r²SCAN+rVV10. Any one molecule's loss can relieve that, so a fast loss may only thin the layer. ", "rev-vdW-DF2": 1.2, "optB88-vdW": 1.24, "HSE06-D3(BJ)": 1.24}, {"member": "Hacac [acetylacetone (enol)]", "note": "C₅H₇O₂* + H₂O → Hacac + OH*. Its top is the highest structure on the lowest way through all that DFT's search calculated, and may be no true saddle. Its top has no imaginary vibration among the atoms that were moved, so it's very flat, or needs more of the face to move. Where a top has no imaginary vibration, its softest one is taken as the reaction's. In r²SCAN+rVV10 its products lie 0.27 eV above that top, which can matter more to its rate. The layer is crowded, in that its weakest molecule gains 0.4 eV less than a lone one in r²SCAN+rVV10. Any one molecule's loss can relieve that, so a fast loss may only thin the layer. Some states of C₅H₇O₂* + H₂O → Hacac + OH* were found at another of the layer's molecules than its first path, so the atoms that are listed for those may be a bystander's.", "r²SCAN+rVV10": 1.36, "rev-vdW-DF2": 1.28, "optB88-vdW": 1.31, "HSE06-D3(BJ)": 1.32, "ωB97M-V": 1.38}, {"member": "HexSH [hexanethiol]", "note": "C₆H₁₃S* + H₂O → HexSH + OH*. The layer is crowded, in that its weakest molecule gains 0.8 eV less than a lone one in r²SCAN+rVV10. Any one molecule's loss can relieve that, so a fast loss may only thin the layer. ", "r²SCAN+rVV10": 1.08, "rev-vdW-DF2": 0.97, "optB88-vdW": 0.98, "HSE06-D3(BJ)": 1.08, "ωB97M-V": 1.2}, {"member": "Hthd [2,2,6,6-tetramethyl-3,5-heptanedione (enol)]", "note": "C₁₁H₁₉O₂* + H₂O → Hthd + OH*. In r²SCAN+rVV10 its products lie 0.45 eV above that top, which can matter more to its rate. ", "r²SCAN+rVV10": 1.85, "rev-vdW-DF2": 1.82, "optB88-vdW": 1.86, "HSE06-D3(BJ)": 1.91, "ωB97M-V": 1.87}, {"member": "MeSO₃H [methanesulfonic acid]", "note": "CH₃O₃S* + H₂O → MeSO₃H + OH*. Its saddle is that of one stage of the reaction, and wasn't joined to the reactants and the product, so a higher one may lie on the way. The layer is crowded, in that its weakest molecule gains 0.9 eV less than a lone one in r²SCAN+rVV10. Any one molecule's loss can relieve that, so a fast loss may only thin the layer.", "r²SCAN+rVV10": 2.56, "rev-vdW-DF2": 2.41, "optB88-vdW": 2.42, "HSE06-D3(BJ)": 2.54, "ωB97M-V": 2.67}, {"member": "OctSH [1-octanethiol]", "note": "C₈H₁₇S* + H₂O → OctSH + OH*. In r²SCAN+rVV10 its products lie 0.51 eV above that top, which can matter more to its rate. The layer is crowded, in that its weakest molecule gains 0.5 eV less than a lone one in r²SCAN+rVV10. Any one molecule's loss can relieve that, so a fast loss may only thin the layer. ", "r²SCAN+rVV10": 0.86, "rev-vdW-DF2": 0.82, "optB88-vdW": 0.84, "ωB97M-V": 1.0}, {"member": "PhSH [benzenethiol]", "note": "C₆H₅S* + H₂O → PhSH + OH*. A stretch of its way has no located saddle, and a higher one may lie there. Its top has no imaginary vibration among the atoms that were moved, so it's very flat, or needs more of the face to move. Where a top has no imaginary vibration, its softest one is taken as the reaction's. The layer is crowded, in that its weakest molecule gains 0.7 eV less than a lone one in r²SCAN+rVV10. Any one molecule's loss can relieve that, so a fast loss may only thin the layer. ", "r²SCAN+rVV10": 1.27, "rev-vdW-DF2": 1.24, "optB88-vdW": 1.28, "HSE06-D3(BJ)": 1.29, "ωB97M-V": 1.38}, {"member": "Si(nBu)(OH)₃ [butyltrihydroxysilane]", "note": "C₄H₁₁O₃Si* + H₂O → Si(nBu)(OH)₃ + OH*. Another proposed path, which might be lower, came to nothing in DFT. A stretch of its way has no located saddle, and a higher one may lie there. In r²SCAN+rVV10 its products lie 1.10 eV above that top, which can matter more to its rate. The layer is crowded, in that its weakest molecule gains 1.0 eV less than a lone one in r²SCAN+rVV10. Any one molecule's loss can relieve that, so a fast loss may only thin the layer.", "rev-vdW-DF2": 1.03, "optB88-vdW": 1.04, "HSE06-D3(BJ)": 1.12, "ωB97M-V": 1.16}, {"member": "Si(nPr)(OMe)₃ [trimethoxy(propyl)silane]", "note": "C₅H₁₃O₃Si* + H₂O → C₅H₁₄O₃Si + OH*. In r²SCAN+rVV10 its products lie 0.77 eV above that top, which can matter more to its rate. The layer is crowded, in that its weakest molecule gains 0.5 eV less than a lone one in r²SCAN+rVV10. Any one molecule's loss can relieve that, so a fast loss may only thin the layer.", "rev-vdW-DF2": 0.81, "HSE06-D3(BJ)": 0.87, "ωB97M-V": 0.98}, {"member": "Si(nPr)Cl₃ [trichloro(propyl)silane]", "note": "C₃H₇Cl₂OSi* + H₂O → C₃H₈Cl₂OSi + OH*. In r²SCAN+rVV10 its products lie 0.70 eV above that top, which can matter more to its rate. The layer is crowded, in that its weakest molecule gains 0.5 eV less than a lone one in r²SCAN+rVV10. Any one molecule's loss can relieve that, so a fast loss may only thin the layer.", "r²SCAN+rVV10": 1.06, "rev-vdW-DF2": 0.93, "optB88-vdW": 0.97, "HSE06-D3(BJ)": 1.03}, {"member": "SiMe₂(NMe₂)₂ [bis(dimethylamino)dimethylsilane]", "note": "C₄H₁₂NOSi* + H₂O → C₄H₁₃NOSi + OH*. In r²SCAN+rVV10 its products lie 1.07 eV above that top, which can matter more to its rate. ", "r²SCAN+rVV10": 0.54, "rev-vdW-DF2": 0.56, "optB88-vdW": 0.54, "ωB97M-V": 0.56}, {"member": "SiMe₂(nBu)(NMe₂) [butyl(dimethylamino)dimethylsilane]", "note": "C₆H₁₅OSi* + H₂O → C₆H₁₆OSi + OH*. In r²SCAN+rVV10 its products lie 1.06 eV above that top, which can matter more to its rate. The layer is crowded, in that its weakest molecule gains 0.5 eV less than a lone one in r²SCAN+rVV10. Any one molecule's loss can relieve that, so a fast loss may only thin the layer. ", "r²SCAN+rVV10": 0.72, "rev-vdW-DF2": 0.6, "optB88-vdW": 0.65, "ωB97M-V": 0.8}, {"member": "SiMe₂(nOct)(NMe₂) [(dimethylamino)dimethyl(octyl)silane]", "note": "C₁₀H₂₃OSi* + H₂O → C₁₀H₂₄OSi + OH*. A stretch of its way has no located saddle, and a higher one may lie there. In r²SCAN+rVV10 its products lie 0.59 eV above that top, which can matter more to its rate. The layer is crowded, in that its weakest molecule gains 0.8 eV less than a lone one in r²SCAN+rVV10. Any one molecule's loss can relieve that, so a fast loss may only thin the layer. ", "rev-vdW-DF2": 1.27, "optB88-vdW": 1.3, "HSE06-D3(BJ)": 1.34, "ωB97M-V": 1.34}, {"member": "SiMe₃(NEt₂) [(diethylamino)trimethylsilane]", "note": "C₃H₉OSi* + H₂O → C₃H₁₀OSi + OH*. In r²SCAN+rVV10 its products lie 0.43 eV above that top, which can matter more to its rate. The layer is crowded, in that its weakest molecule gains 0.3 eV less than a lone one in r²SCAN+rVV10. Any one molecule's loss can relieve that, so a fast loss may only thin the layer.", "r²SCAN+rVV10": 0.8, "rev-vdW-DF2": 0.9, "optB88-vdW": 0.86, "HSE06-D3(BJ)": 0.92, "ωB97M-V": 0.8}, {"member": "SiMe₃(NHSiMe₃) [hexamethyldisilazane]", "note": "C₃H₉OSi* + H₂O → C₃H₁₀OSi + OH*. In r²SCAN+rVV10 its products lie 0.40 eV above that top, which can matter more to its rate. ", "r²SCAN+rVV10": 1.08, "rev-vdW-DF2": 0.99, "optB88-vdW": 1.07, "HSE06-D3(BJ)": 1.09}, {"member": "SiMe₃(NMe₂) [(dimethylamino)trimethylsilane]", "note": "C₃H₉OSi* + H₂O → C₃H₁₀OSi + OH*. In r²SCAN+rVV10 its products lie 0.40 eV above that top, which can matter more to its rate. ", "r²SCAN+rVV10": 1.08, "rev-vdW-DF2": 0.99, "optB88-vdW": 1.07, "HSE06-D3(BJ)": 1.09}, {"member": "SiMe₃(OMe) [methoxytrimethylsilane]", "note": "C₃H₉OSi* + H₂O → C₃H₁₀OSi + OH*. In r²SCAN+rVV10 its products lie 0.40 eV above that top, which can matter more to its rate. ", "r²SCAN+rVV10": 1.08, "rev-vdW-DF2": 0.99, "optB88-vdW": 1.07, "HSE06-D3(BJ)": 1.08}, {"member": "SiMe₃Cl [chlorotrimethylsilane]", "note": "C₃H₉OSi* + H₂O → C₃H₁₀OSi + OH*. In r²SCAN+rVV10 its products lie 0.40 eV above that top, which can matter more to its rate. ", "r²SCAN+rVV10": 1.08, "rev-vdW-DF2": 0.99, "optB88-vdW": 1.07, "HSE06-D3(BJ)": 1.09}, {"member": "SiPh(OMe)₃ [trimethoxy(phenyl)silane]", "note": "C₈H₁₁O₃Si* + H₂O → C₈H₁₂O₃Si + OH*. A stretch of its way has no located saddle, and a higher one may lie there. Its top has no imaginary vibration among the atoms that were moved, so it's very flat, or needs more of the face to move. Where a top has no imaginary vibration, its softest one is taken as the reaction's. In r²SCAN+rVV10 its products lie 0.80 eV above that top, which can matter more to its rate. The layer is crowded, in that its weakest molecule gains 0.6 eV less than a lone one in r²SCAN+rVV10. Any one molecule's loss can relieve that, so a fast loss may only thin the layer. ", "r²SCAN+rVV10": 1.09, "rev-vdW-DF2": 1.03, "optB88-vdW": 1.05, "HSE06-D3(BJ)": 1.12, "ωB97M-V": 1.24}, {"member": "aniline", "note": "C₆H₆N* + H₂O → aniline + OH*. A stretch of its way has no located saddle, and a higher one may lie there. One of its bonds parts where no saddle was located, so its saddle is that of another stage. The layer is crowded, in that its weakest molecule gains 0.5 eV less than a lone one in r²SCAN+rVV10. Any one molecule's loss can relieve that, so a fast loss may only thin the layer. ", "r²SCAN+rVV10": 0.67, "rev-vdW-DF2": 0.61, "optB88-vdW": 0.61, "HSE06-D3(BJ)": 0.7, "ωB97M-V": 0.73}, {"member": "benzotriazole", "note": "C₆H₄N₃* + H₂O → benzotriazole + OH*. In r²SCAN+rVV10 its products lie 1.00 eV above that top, which can matter more to its rate. The layer is crowded, in that its weakest molecule gains 0.4 eV less than a lone one in r²SCAN+rVV10. Any one molecule's loss can relieve that, so a fast loss may only thin the layer. ", "r²SCAN+rVV10": 0.29, "rev-vdW-DF2": 0.2, "optB88-vdW": 0.26, "HSE06-D3(BJ)": 0.26, "ωB97M-V": 0.44}, {"member": "hexyne [3-hexyne]", "note": "C₆H₁₁O* + H₂O → C₆H₁₂O + OH*. In r²SCAN+rVV10 its products lie 0.62 eV above that top, which can matter more to its rate. The C₆H₁₂O that leaves is the enol. The ketone wasn't searched, and may leave sooner. ", "rev-vdW-DF2": 0.81, "optB88-vdW": 0.87, "ωB97M-V": 0.96}, {"member": "iPrOH [isopropanol]", "note": "C₃H₇O* + H₂O → iPrOH + OH*. Its top has no imaginary vibration among the atoms that were moved, so it's very flat, or needs more of the face to move. Where a top has no imaginary vibration, its softest one is taken as the reaction's. The layer is crowded, in that its weakest molecule gains 0.6 eV less than a lone one in r²SCAN+rVV10. Any one molecule's loss can relieve that, so a fast loss may only thin the layer. ", "r²SCAN+rVV10": 0.78, "rev-vdW-DF2": 0.85, "optB88-vdW": 0.87, "ωB97M-V": 0.79}, {"member": "pyrrole", "note": "C₄H₄N* + H₂O → pyrrole + OH*. A stretch of its way has no located saddle, and a higher one may lie there. The layer is crowded, in that its weakest molecule gains 0.3 eV less than a lone one in r²SCAN+rVV10. Any one molecule's loss can relieve that, so a fast loss may only thin the layer. ", "r²SCAN+rVV10": 0.72, "rev-vdW-DF2": 0.64, "optB88-vdW": 0.69, "HSE06-D3(BJ)": 0.6, "ωB97M-V": 0.85}, {"member": "tBuCOOH [pivalic acid]", "note": "C₅H₉O₂* + H₂O → tBuCOOH + OH*. A stretch of its way has no located saddle, and a higher one may lie there. In r²SCAN+rVV10 its products lie 0.70 eV above that top, which can matter more to its rate. The face has rearranged under the bound molecule, in that 1 of its Hf–O bonds parted. The binding includes that, and no barrier to it was searched for. ", "r²SCAN+rVV10": 1.12, "rev-vdW-DF2": 1.01, "optB88-vdW": 1.08, "ωB97M-V": 1.35}]}, {"quantity": "the fastest reaction's effective free-energy barrier G at 250 °C and 10 Pa, in eV, such that its rate for a site is (kT/h) exp(−G/kT)"}]}